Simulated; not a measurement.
{"formula": "EuYb2SbBr3", "space_group": "P4/mmm", "property": "Bader charges", "method": {"name": "r²SCAN+rVV10, with Bader's analysis of the density", "program": "our DFT code", "known_error": "In our tests on over 100 crystals, our DFT code's and VASP's mean charges of an element differed by 0.01 e in the median, and by about 0.3 e at most, in perchlorates, where our DFT code's match a calculation with all the electrons."}, "notes": ["A Bader charge is not an oxidation state: in a salt it's usually smaller, and in an alloy it also counts how the atoms share the space.", "Our own script averages the atoms' charges, and gives any maximum of the density on a bond between two like atoms of a non-metal or metalloid to those atoms.", "Electrons between the atoms, as in an electride, count as an atom's unless the density has a maximum there.", "The values leave out spin–orbit coupling.", "The remaining notes are on the crystal's structure and ground state.", "r²SCAN can make the volume of a compound of divalent Eu 5% too small. r²SCAN binds trivalent Yb too weakly, by about 0.6 eV for each Yb atom beyond its usual error, and divalent YbCl₂ by 0.4, in our tests against measurement."], "caution": "The crystal's structure or ground state is in some doubt; see the notes after the results.", "values": {"mean_charges_e": {"Eu": 1.4, "Yb": 1.46, "Sb": -1.85, "Br": -0.83}, "mean_basin_volumes_Å3": {"Eu": 20.8, "Yb": 18.4, "Sb": 45.9, "Br": 39.7}}, "structure": {"cell": {"a": 6.049, "c": 6.157}, "sites": [["Eu", "1a", 0, 0, 0], ["Yb", "2e", 0, 0.5, 0.5], ["Sb", "1b", 0, 0, 0.5], ["Br", "1d", 0.5, 0.5, 0.5], ["Br", "2f", 0, 0.5, 0]], "relaxed_in": "r²SCAN+rVV10", "starting_structure": "a calculated one from the Open Quantum Materials Database"}, "ground_state": {"method": "r²SCAN+rVV10", "program": "our DFT code", "energy_above_hull_meV_per_atom": 57, "magnetic_order": "ferromagnetic", "kind_of_order_is_decided_in_this_method": false}, "notes_on_the_results": {"notes": ["The remaining notes are on the crystal's structure and ground state.", "The magnetic order is undecided, since the lowest states are too close to rank with confidence.", "r²SCAN puts europium's and ytterbium's filled 4f states too high, which often closes a gap, and then makes its magnetic order unreliable. In that functional the crystal's electrons nearly fill whole bands, so the real one may well be a semiconductor.", "Spin–orbit coupling takes the ground state's density of states at the Fermi level from 0.09 to 5.02 per eV per atom. So large a change may come from a sharp peak, and is then unreliable.", "r²SCAN+rVV10 can choose the wrong magnetic order in a metal."]}, "run_times": {"this_property": ["Our DFT code, r²SCAN+rVV10 single point with Bader charges (7 atoms, 392 k-points, spin-polarised): 38 s on 16 vCPUs (Intel Xeon)."]}}